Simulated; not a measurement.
{"formula": "K3SrMn2Cl9", "space_group": "P-3m1", "property": "effective masses", "method": {"name": "r²SCAN+U+rVV10 without spin–orbit coupling or phonons, as the bare bands' conductivity masses, averaged over each edge's carriers at 300 K", "program": "The DFT code and BoltzTraP2 26.3.1"}, "notes": ["A carrier's mass is the harmonic mean over directions.", "The distance to the next band is the least at one k-point, among the states within 0.1 eV of the edge.", "Spin–orbit coupling splits a degenerate valence top, and can make the holes' density-of-states mass lighter.", "The moments are held in their order, which a real crystal may have lost at 300 K. Another order, even of nearly the same energy, can halve or double a heavy mass.", "Values are capped at 50 mₑ. A heavier mass is only rough, and the interpolation's noise can make it far too light.", "These masses can depend strongly on the U, and with the same U two codes differed by a quarter in one of our tests. Real carriers in such a crystal may hop as small polarons, which are left out.", "The remaining notes are on the crystal's structure and ground state.", "In our tests on five chlorides and bromides, the gap in r²SCAN with a U was up to 1.5 eV too narrow.", "r²SCAN+U+rVV10 can choose the wrong magnetic order, or give one to a crystal that really has none."], "caution": "Some of these results are doubtful; see the notes after them.", "structure": {"cell": {"a": 7.21, "c": 9.399}, "sites": [["K", "1a", 0, 0, 0], ["K", "2d", "1/3", "2/3", 0.2714], ["Sr", "1b", 0, 0, 0.5], ["Mn", "2d", "1/3", "2/3", 0.8421], ["Cl", "3e", 0.5, 0, 0], ["Cl", "6i", 0.1701, 0.8299, 0.6942]], "relaxed_in": "r²SCAN+U+rVV10 (U = 1.7 eV on Mn)", "starting_structure": "a calculated one from the Alexandria database"}, "values": {"electron_mass_mₑ": 1.1, "electron_masses_by_direction_mₑ": {"in the ab plane": 1.1, "along c": 1.0}, "electron_density_of_states_mass_mₑ": 0.79, "effective_density_of_conduction_states_at_300_K_per_cm3": 1.8e+19, "conduction_bottom_at": "Γ", "distance_to_the_next_conduction_band_of_its_spin_eV": 0.07, "hole_mass_mₑ": 7.6, "hole_masses_by_direction_mₑ": {"in the ab plane": 5.3, "along c": "over 50"}, "hole_density_of_states_mass_mₑ": 16, "effective_density_of_valence_states_at_300_K_per_cm3": 1.5e+21, "valence_top_at": "A", "distance_to_the_next_valence_band_of_its_spin_eV": 0.0}, "ground_state": {"method": "r²SCAN+U+rVV10", "program": "dft", "energy_above_hull_meV_per_atom": 70, "magnetic_order": "antiferromagnetic"}, "notes_on_the_results": {"notes": ["Holes, whose edge lies at A: 5.28 mₑ in the ab plane and 67 along c, with a harmonic mean of 7.62. Their density-of-states mass, with all bands and valleys, is 15.5 mₑ. Two bands of one spin meet at the edge, to within 5 meV."], "on_the_method": {"known_error": "We have no test on magnets or on bands as narrow as its holes', whose masses depend strongly on the functional and the U, and whose real carriers often hop as small polarons."}}, "run_times": {"this_property": ["r²SCAN+U+rVV10 single point with band energies, 5 runs (15 atoms, 100 k-points, spin-polarised): from 19 s (bands at 24 k-points) to 2.0 min (bands at 320 k-points) on 16 vCPUs, summing to 4.8 min.", "BoltzTraP2, band interpolation and Boltzmann transport (15 atoms, 12 bands, 247 irreducible k-points): 9 s on 4 vCPUs (Intel Xeon).", "Together these used 78 vCPU-minutes."]}}